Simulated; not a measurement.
{"formula": "RbLu(SO4)2", "space_group": "P2/c", "property": "large polarons", "method": {"name": "r²SCAN, by Fröhlich's model and Feynman's solution of it, from the band masses, the Born charges and the vibrations at Γ", "program": "dft", "known_error": "In our tests on six simple semiconductors and halides, the electrons' coupling lay within 20% of the value that follows from measurements in five (listed by Devreese, arXiv:cond-mat/0004497) and was half of it in CuCl (whose measured phonon we took from memory), and holes, edges of d or f bands and compounds of Pb, Bi or Po weren't tested."}, "notes": ["Masses are in electron masses, at the polar phonons' energy from each band edge, and α is the Fröhlich coupling. The model leaves out short-range forces, which can trap a carrier whatever its α.", "Here k is in the reciprocal vectors of the cell that is given.", "The remaining notes are on the crystal's structure and ground state.", "The gap in r²SCAN is typically 20 to 30% too narrow, by our tests."], "caution": "Some of these results are doubtful; see the notes after them.", "values": {"electron_frohlich_coupling": 3.19, "electron_polaron_binding_meV": 148, "electron_polaron_mass_m_e": 1.0, "hole_frohlich_coupling": null, "hole_polaron_binding_meV": null, "hole_polaron_mass_m_e": null, "mean_longitudinal_polar_phonon_meV": 44}, "structure": {"cell": {"a": 8.791, "b": 5.081, "c": 7.591, "beta": 95.73}, "sites": [["Rb", "2e", 0, 0.1866, 0.25], ["Lu", "2f", 0.5, 0.1025, 0.25], ["S", "4g", 0.286, 0.3228, 0.8424], ["O", "4g", 0.1441, 0.3166, 0.9234], ["O", "4g", 0.2812, 0.1515, 0.6832], ["O", "4g", 0.3257, 0.4044, 0.2971], ["O", "4g", 0.4191, 0.2077, 0.9597]], "relaxed_in": "r²SCAN", "starting_structure": "a calculated one from the Materials Project"}, "ground_state": {"method": "r²SCAN", "program": "dft", "energy_above_hull_meV_per_atom": 0, "magnetic_order": "none"}, "notes_on_the_results": {"notes": ["ε∞ is 2.57 and ε₀ is 6.47, and 1/ε∞ − 1/ε₀, as a mean over directions, is 0.234. The longitudinal polar modes that screen most lie between 18 and 155 meV. One mean stands for them only roughly.", "Electrons, at Γ: the conductivity mass is 0.51, and α uses ⟨√m⟩² = 0.51. Summed over the polar modes, α is 3.19, and with a mean phonon of 44 meV the length √(ħ/2mω) is 13.0 Å. The polaron is bound by 148 meV, and its mass is 1.0.", "Holes, at the zone-boundary point k = (0.5, 0, 0): the conductivity mass is 8.7, and α uses ⟨√m⟩² = 12. Summed over the polar modes, α is 15.21, and with a mean phonon of 45 meV the length √(ħ/2mω) is 2.7 Å. The polaron is bound by 1230 meV, and its mass is 34000. With the band's anisotropy, the coupling is taken to add to the polaron's mass as α = 21.52 would in a round band. By direction and band, the masses run from about 3.1 to 34 or more, so one mass stands for them only roughly. The polaron's binding and mass are unsure, since so strongly coupled a carrier may well trap itself and hop, which a large polaron's model doesn't describe. None of these numbers for the holes counts as a value, since in r²SCAN another valley at a point near k = (0.36, 0.5, −0.45), or a flat stretch of the band, lies within 0.05 eV of their edge, and the model leaves that out."]}, "run_times": {"this_property": ["r²SCAN DFPT Γ-point phonons, permittivity and Born charges with their ground state (24 atoms, 32 k-points, further k-points of its own for the field's response): 54 s on 16 vCPUs (AMD EPYC).", "r²SCAN single point with band energies, 5 runs (24 atoms, 32 k-points): from 7 s (bands at 17 k-points) to 17 s (bands at 105 k-points) on 16 vCPUs (AMD EPYC), summing to 56 s.", "Together these used 29 vCPU-minutes."]}}